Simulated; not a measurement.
{"formula": "C26H20Eu2N4O18", "space_group": "P-1", "property": "Mössbauer parameters", "of": {"nucleus": "151Eu"}, "method": {"name": "r²SCAN+rVV10", "program": "dft", "known_error": "In our tests its isomer shifts missed 26 measured ones by 1.3 mm/s on average, of a range of 14."}, "notes": ["The parameters are for atoms at rest. Velocities are for the γ ray of 21.54 keV. The coupling is eQVzz, for the ground level's tabulated quadrupole moment Q of +903 mb (Stone, IAEA, INDC(NDS)-0833, 2021).", "The isomer shift is against EuF₃, from the density at the nucleus by a straight line that is fitted to the measured shifts of 26 sites. It spreads the shifts of Eu(II) about half as widely again as they are measured. For Eu(III) it has held only in oxides and a fluoride. Beside Cl and Br, r²SCAN left that ion partly divalent, and its shift 4 mm/s too low. We haven't compared this nucleus's calculated couplings with measured ones.", "Spin–orbit coupling is left out, which can move the gradients at and beside Eu. In our tests it moved some heavy elements' by next to nothing, and Bi's in Bi₂Se₃ by over half.", "The gradients are those of the magnetic state, whose order, uneven filling of the orbitals or slight distortion can give a site a gradient or an asymmetry that the structure's symmetry forbids.", "The remaining notes are on the crystal's structure and ground state.", "r²SCAN puts Eu's filled 4f levels too high, which narrows the gap of a compound of divalent Eu or closes it, and its volume can be 5% too small. It also binds trivalent Eu too weakly, by about 0.6 eV for each Eu atom beyond its usual error, in our test against measurement.", "Beside the open 4f shell of trivalent Ce, Eu or Yb, the gap in r²SCAN+rVV10 usually opens at the 4f levels, and was 4 to 8 times too narrow in our tests on five oxides.", "r²SCAN+rVV10 can choose the wrong magnetic order, or give one to a crystal that really has none."], "caution": "The crystal's structure or ground state is in some doubt; see the notes after the results.", "values": {"sites": {"Eu": {"isomer_shift_mm_per_s": 0.5, "quadrupole_coupling_mm_per_s": null}}}, "structure": {"cell": {"a": 8.325, "b": 9.756, "c": 9.791, "alpha": 101.89, "beta": 108.85, "gamma": 101.69}, "sites": [["N", "2i", 0.1364, 0.3371, 0.0041], ["N", "2i", 0.2658, 0.0579, 0.3401], ["H", "2i", 0.058, 0.1265, 0.0139], ["H", "2i", 0.1422, 0.0218, 0.486], ["H", "2i", 0.2086, 0.5426, 0.9797], ["H", "2i", 0.2143, 0.646, 0.2186], ["H", "2i", 0.2643, 0.6065, 0.6912], ["H", "2i", 0.285, 0.7724, 0.7757], ["H", "2i", 0.3501, 0.8178, 0.0963], ["H", "2i", 0.377, 0.4665, 0.8196], ["H", "2i", 0.3793, 0.2056, 0.7539], ["H", "2i", 0.3832, 0.084, 0.1881], ["Eu", "2i", 0.092, 0.3494, 0.3286], ["C", "2i", 0.0738, 0.7215, 0.4275], ["C", "2i", 0.1346, 0.1952, 0.9695], ["C", "2i", 0.1687, 0.8199, 0.3607], ["C", "2i", 0.1876, 0.9686, 0.4037], ["C", "2i", 0.211, 0.9857, 0.8389], ["C", "2i", 0.2224, 0.1458, 0.8805], ["C", "2i", 0.2224, 0.4338, 0.9517], ["C", "2i", 0.2305, 0.7625, 0.2519], ["C", "2i", 0.3052, 0.8562, 0.1853], ["C", "2i", 0.3117, 0.3884, 0.8627], ["C", "2i", 0.3134, 0.2437, 0.8265], ["C", "2i", 0.3225, 0.0035, 0.2311], ["C", "2i", 0.4881, 0.5086, 0.5763], ["O", "2i", 0.0049, 0.7782, 0.5127], ["O", "2i", 0.0481, 0.3803, 0.0855], ["O", "2i", 0.0731, 0.8983, 0.835], ["O", "2i", 0.0671, 0.5886, 0.3928], ["O", "2i", 0.2237, 0.6677, 0.7576], ["O", "2i", 0.2887, 0.1986, 0.3832], ["O", "2i", 0.3309, 0.485, 0.5701], ["O", "2i", 0.3362, 0.9522, 0.8109], ["O", "2i", 0.3755, 0.4558, 0.307]], "relaxed_in": "r²SCAN+rVV10", "starting_structure": "a measured one from the Crystallography Open Database"}, "ground_state": {"method": "r²SCAN+rVV10", "program": "dft", "energy_above_hull_meV_per_atom": 280, "magnetic_order": "ferromagnetic", "kind_of_order_is_decided_in_this_method": false}, "notes_on_the_results": {"notes": ["At Eu the calculation gives a quadrupole coupling eQVzz of +13.23 mm/s, from Vzz = +10.5 at 57° to its shortest bond (to O) and η = 0.49, with Vzz in 10²¹ V/m².", "No quadrupole coupling is given as a value, since the f shell isn't half full, and this calculation can't be relied on for which of its orbitals are filled.", "No hyperfine field is given, since in our tests at Eu and Gd its contact part was 3 to 8 times the whole measured field.", "The remaining notes are on the crystal's structure and ground state.", "Its Eu has a moment of about 6 μB, which marks it as trivalent, or nearly so. The real trivalent ion has no moment in its ground state, since its orbital moment, which is left out here, cancels its spin. r²SCAN+rVV10 also puts its one empty majority-spin 4f level at or just above the Fermi level, which closes any real gap or makes it far too narrow.", "The magnetic order is undecided, since the lowest states are too close to rank with confidence."]}, "run_times": {"this_property": ["r²SCAN+rVV10 single point with electric field gradients (70 atoms, 72 k-points, spin-polarised): 4.2 min on 16 vCPUs (AMD EPYC)."]}}